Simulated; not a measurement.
{"formula": "CuAlGeS4", "space_group": "I-4", "property": "surface energy and band edges", "of": {"face": "(1 0 1)", "terminations": ["S, with Cu at 0.57 Å, S at 1.17 Å and Ge at 1.75 Å beneath it as cut", "S, with Al at 0.55 Å, S at 1.12 Å and Ge at 1.73 Å beneath it as cut"]}, "method": {"name": "r²SCAN on a slab", "program": "dft"}, "notes": ["The cut breaks 3.3 Al–S (2.27 Å) and 3.3 Cu–S (2.30 Å) bonds per nm², for the two new faces together.", "The slab's two sides differ, so its energy and stress are their means, and any pair of numbers is in the order of the terminations.", "The slab is bare and stoichiometric. A learned potential (PET-OMat) chose its cut.", "The remaining notes are on the crystal's structure and ground state.", "r²SCAN puts Cu's and Ag's filled d levels too high, so such a compound's gap is typically 0.6 to 1.1 eV too narrow, and can close."], "caution": "Some of these results are doubtful; see the notes after them.", "values": {"mean_surface_energy_J_per_m2": null, "ionisation_energy_eV": null, "electron_affinity_eV": null}, "structure": {"cell": {"a": 5.338, "c": 10.031}, "sites": [["Cu", "2a", 0, 0, 0], ["Al", "2b", 0, 0, 0.5], ["Ge", "2c", 0, 0.5, 0.25], ["S", "8g", 0.2452, 0.2498, 0.3719]], "relaxed_in": "r²SCAN", "starting_structure": "a calculated one, made by putting other elements into a structure from the Materials Project or the Crystallography Open Database and relaxing it with the learned potential PET-OMat", "slab": {"atoms": 35, "thickness_A": 23.6, "surface_cell": {"a": 5.34, "b": 6.28, "gamma": 115.2}}}, "ground_state": {"method": "r²SCAN", "program": "dft", "energy_above_hull_meV_per_atom": 0, "magnetic_order": "none"}, "notes_on_the_results": {"notes": ["As cut, the slab has an electric field inside, from a polar cut or from charge that passes between its sides, and it wasn't relaxed. Another termination of this face needn't have one. Such a field tilts a slab's levels, and makes its energy depend on its thickness. So its figures are unreliable, and none is given as a value."], "on_the_method": {"known_error": "None applies, since it gives no value."}}, "run_times": {"this_property": ["The learned potential PET-OMat, first guess at the structure, which DFT may not use (7 atoms): 11 s on 4 vCPUs (AMD EPYC).", "The learned potential PET-OMat, screening and relaxations of candidate slabs, 5 runs (at most 128 atoms): from 42 s (1 face) to 5.0 min (13 faces) on 16 vCPUs, summing to 9.0 min.", "r²SCAN single point, 23 runs: from 14 s (28 atoms, 16 k-points, cell with vacuum) to 2.9 min (56 atoms, 66 k-points, cell with vacuum) on 16 vCPUs (AMD EPYC), summing to 18 min.", "r²SCAN single point, 9 runs: from 9 s (7 atoms, 80 k-points) to 39 s (28 atoms, 16 k-points, cell with vacuum) on 4 vCPUs (AMD EPYC), summing to 2.6 min.", "r²SCAN relaxation in a fixed cell, 6 runs (cell with vacuum): from 13 s (28 atoms, 9 k-points, 5 steps) to 68 s (84 atoms, 6 k-points, 5 steps) on 16 vCPUs (AMD EPYC), summing to 3.5 min.", "r²SCAN single point with band energies, 3 runs (cell with vacuum): from 44 s (28 atoms, 16 k-points, bands at 38 k-points) to 1.7 min (84 atoms, 6 k-points, bands at 14 k-points) on 16 vCPUs (AMD EPYC), summing to 3.5 min.", "r²SCAN single point with band energies, 2 runs (7 atoms, bands at 1 k-point): 7 s (75 k-points) and 7 s (4×4×4 k-mesh) on 4 vCPUs (AMD EPYC).", "HSE06 single point with band energies (7 atoms, 75 k-points, bands at 5 k-points): 15 s on 16 vCPUs (AMD EPYC).", "HSE06 single point, 3 runs (cell with vacuum): from 34 s (21 atoms, 9 k-points) to 97 s (56 atoms, 4 k-points) on 16 vCPUs (AMD EPYC), summing to 3.7 min.", "Together these used 10 vCPU-hours.", "These runs were for 7 cuts of its faces together."]}}